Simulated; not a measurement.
{"formula": "Ag6NiF12", "space_group": "R-3", "property": "orbital make-up of the electronic states", "method": {"name": "r²SCAN+U (U = 2.4 eV on Ni), with Löwdin's projections of the states", "program": "our DFT code", "known_error": "In our tests on eleven compounds of Cr to Ni, VASP's U, which acts on other orbitals than our DFT code's, gave the d states 1 to 9 points more of the valence edge, in one made the lowest empty state another band's, and moved the d states' centre up by up to 0.4 eV and the anion's p down by up to 0.6 in the five where those were compared, while another choice of orbitals often changes a share by 10 to 60% of itself."}, "notes": ["Our DFT code projects the states on free atoms' orbitals, made orthogonal by Löwdin's method, and our own script averages over energy, so counts and shares are approximate.", "A shell's centre is the mean energy of the middle 80% of its filled states, over all its element's atoms, and its marks are the means around their 10% and 90% points. Its count includes its share of the bonds, so a formally empty shell has one too.", "What a shell has below the lowest energy that is counted, as in the 2s bands of N, O and F, is left out, so its count can be short.", "Energies are from the Fermi level, and states are counted down to −12 eV. A shell may have gaps between its marks, so its centre is a mean and needn't be a level. Weight in a distant band can pull a mark far out, and the centre too.", "The U lowers the filled states of the shell that it acts on and raises the empty ones, so these figures depend on its size.", "Densities of states are of both spins, and are converged to about 5%, except beside narrow peaks and in dips. Those at the Fermi level are averaged over about 0.1 eV, so beside a steep edge they take in its tail.", "The rest of the states lies in shells that aren't named, such as most elements' outer s, or in no orbital, as between the atoms. Most metals' empty p shells aren't projected on, so their neighbours' counts and shares take in part of that weight.", "The remaining notes are on the crystal's structure and ground state.", "r²SCAN+U can choose the wrong magnetic order, or give one to a crystal that really has none."], "caution": "The crystal's structure or ground state is in some doubt; see the notes after the results.", "structure": {"cell": {"a": 10.104, "c": 9.097}, "sites": [["Ag", "18f", 0.0541, 0.2556, 0.657], ["Ni", "3a", 0, 0, 0], ["F", "18f", 0.0453, 0.1822, 0.8823], ["F", "18f", 0.0207, 0.2393, 0.4096]], "relaxed_in": "r²SCAN+U (U = 2.4 eV on Ni)", "starting_structure": "a calculated one from the Alexandria database"}, "values": {"filled_shells": {"Ag 4d": {"electrons_per_atom": 9.5, "centre_eV": -2.28, "lower_mark_eV": -4.9, "upper_mark_eV": -1.0}, "Ni 3d": {"electrons_per_atom": 8.1, "centre_eV": -2.56, "lower_mark_eV": -5.6, "upper_mark_eV": -1.0}, "F 2p": {"electrons_per_atom": 5.7, "centre_eV": -4.08, "lower_mark_eV": -5.7, "upper_mark_eV": -1.4}}, "states_at_the_fermi_level_per_eV_per_atom": 0.36, "mean_states_per_eV_per_atom_in_ranges_from_the_fermi_level": {"−1.5 to 0 eV": 0.75, "−0.3 to 0 eV": 0.27, "0 to 0.3 eV": 0.35, "0 to 1.5 eV": 0.14}, "shares_at_the_fermi_level_percent": {"Ag 4d": 64, "F 2p": 32, "Ni 3d": 2, "the rest": 2}, "states_at_the_fermi_level_per_eV_per_atom_of_its_element": {"Ag 4d": 0.73, "Ni 3d": 0.11, "F 2p": 0.18}}, "ground_state": {"method": "r²SCAN+U", "program": "our DFT code", "energy_above_hull_meV_per_atom": 14, "magnetic_order": "ferrimagnetic"}, "notes_on_the_results": {"notes": ["Within 1.5 eV of the Fermi level the density of states, per eV and atom and averaged over about 0.1 eV, is highest (1.48) at the lower end of that range. Within 1.5 eV of the Fermi level it is lowest (0.000) at the upper end of that range.", "The remaining notes are on the crystal's structure and ground state.", "The electrons with a U may settle in several states, and this is the lowest that a search found in this cell.", "The crystal comes out as a metal with its U, which suits insulators: a U favours moments, and an order of charges or orbitals that would open a gap can be missed."]}, "run_times": {"this_property": ["Our DFT code, r²SCAN+U single point with density of states (19 atoms, 6×6×6 k-mesh, 11×11×11 k-mesh for the density of states, spin-polarised): 1.7 min on 16 vCPUs (AMD EPYC)."]}}